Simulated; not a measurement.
{"formula": "MgZr2In", "space_group": "I4/mmm", "property": "orbital make-up of the electronic states", "method": {"name": "r²SCAN, with Löwdin's projections of the states", "program": "our DFT code", "known_error": "In our tests on 61 crystals, our DFT code and VASP agreed within 0.05 eV on a centre and 1 point on a share nine times in ten, but another choice of orbitals often changes a share by 10 to 60% of itself, and typically moves a centre by 0.1 eV, or by 0.3 for an early metal's d and 0.7 for a metal's p."}, "notes": ["Our DFT code projects the states on free atoms' orbitals, made orthogonal by Löwdin's method, and our own script averages over energy, so counts and shares are approximate.", "A shell's centre is the mean energy of the middle 80% of its filled states, over all its element's atoms, and its marks are the means around their 10% and 90% points. Its count includes its share of the bonds, so a formally empty shell has one too.", "Energies are from the Fermi level, and states are counted down to −17 eV. A shell may have gaps between its marks, so its centre is a mean and needn't be a level. Weight in a distant band can pull a mark far out, and the centre too.", "Densities of states are of both spins, and are converged to about 5%, except beside narrow peaks and in dips. Those at the Fermi level are averaged over about 0.1 eV, so beside a steep edge they take in its tail.", "The rest of the states lies in shells that aren't named, such as most elements' outer s, or in no orbital, as between the atoms. Most metals' empty p shells aren't projected on, so their neighbours' counts and shares take in part of that weight.", "These states are calculated without spin–orbit coupling, which would split In 5p."], "caution": "The crystal's structure or ground state is in some doubt; see the notes after the results.", "values": {"filled_shells": {"Zr 4d": {"electrons_per_atom": 3.3, "centre_eV": -1.34, "lower_mark_eV": -3.6, "upper_mark_eV": -0.3}, "In 5s": {"electrons_per_atom": 1.2, "centre_eV": -6.04, "lower_mark_eV": -7.2, "upper_mark_eV": -3.3}, "In 5p": {"electrons_per_atom": 2.8, "centre_eV": -2.24, "lower_mark_eV": -4.2, "upper_mark_eV": -0.6}}, "states_at_the_fermi_level_per_eV_per_atom": 0.72, "mean_states_per_eV_per_atom_in_ranges_from_the_fermi_level": {"−1.5 to 0 eV": 0.91, "−0.3 to 0 eV": 0.81, "0 to 0.3 eV": 0.74, "0 to 1.5 eV": 0.59}, "shares_at_the_fermi_level_percent": {"Zr 4d": 80, "In 5p": 12, "the rest": 8}, "states_at_the_fermi_level_per_eV_per_atom_of_its_element": {"Zr 4d": 1.14, "In 5s": 0.01, "In 5p": 0.36}}, "structure": {"cell": {"a": 4.424, "c": 8.936}, "sites": [["Mg", "2a", 0, 0, 0], ["Zr", "4d", 0, 0.5, 0.25], ["In", "2b", 0, 0, 0.5]], "relaxed_in": "r²SCAN", "starting_structure": "a calculated one from the Alexandria database"}, "ground_state": {"method": "r²SCAN", "program": "our DFT code", "energy_above_hull_meV_per_atom": 43, "magnetic_order": "antiferromagnetic"}, "notes_on_the_results": {"notes": ["Within 1.5 eV of the Fermi level the density of states, per eV and atom and averaged over about 0.1 eV, is highest (1.17) at −1.15 eV. It stays above half of that from −2.33 to +0.47 eV, which reaches beyond those 1.5 eV. Within 1.5 eV of the Fermi level it is lowest (0.41) at +0.65 eV.", "The remaining notes are on the crystal's structure and ground state.", "DFT often gives a metal weak moments that the real one lacks, so this one's may not be real."]}, "run_times": {"this_property": ["Our DFT code, r²SCAN single point with density of states (8 atoms, 9×9×9 k-mesh, 17×17×17 k-mesh for the density of states, spin-polarised): 88 s on 16 vCPUs (AMD EPYC)."]}}